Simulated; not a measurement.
{"formula": "Ca6SbO8", "space_group": "Fm-3m", "property": "electric field gradients and quadrupole couplings", "method": {"name": "r²SCAN", "program": "dft", "known_error": "In our tests on 74 crystals, 83 quadrupole couplings of various elements lay typically 10% from the measured ones, and within 25% four times in five, though small ones can be far off."}, "notes": ["The gradients are for atoms at rest. Vzz is the tensor's principal value of largest size. A coupling is the size of eQVzz/h, for the isotope's tabulated quadrupole moment Q (Stone, IAEA, INDC(NDS)-0833, 2021). A site's number counts its element's sites in the structure's order.", "Spin–orbit coupling is left out, which can move the gradients at and beside Sb. In our tests it moved some heavy elements' by next to nothing, and Bi's in Bi₂Se₃ by over half."], "caution": "Some of these results are doubtful; see the notes after them.", "structure": {"cell": {"a": 9.575}, "sites": [["Ca", "24d", 0, 0.25, 0.25], ["Sb", "4a", 0, 0, 0], ["O", "8c", 0.25, 0.25, 0.25], ["O", "24e", 0.223, 0, 0]], "relaxed_in": "r²SCAN", "starting_structure": "a calculated one from the Alexandria database"}, "values": {"sites": {"Ca": {"Vzz_1e21_V_per_m2": 2.28, "asymmetry": 0.52, "isotope": "43Ca", "quadrupole_coupling_size_MHz": 2.25, "highest_NQR_line_MHz": 0.469}, "Sb": {"Vzz_1e21_V_per_m2": 0.0}, "O1": {"Vzz_1e21_V_per_m2": 0.0}, "O2": {"Vzz_1e21_V_per_m2": 6.27, "asymmetry": 0.0, "Vzz_axis": "along ⟨100⟩ (towards a neighbouring Sb)", "isotope": "17O", "quadrupole_coupling_size_MHz": 3.88, "highest_NQR_line_MHz": 1.17}}}, "ground_state": {"method": "r²SCAN", "program": "dft", "energy_above_hull_meV_per_atom": 83, "magnetic_order": "none"}, "notes_on_the_results": {"notes": ["By Löwdin's projections, O2's p orbital along the axis of Vzz holds 1.57 electrons, and the two across it 1.74 each on average. These counts move charge from anions to cations, so they compare only between sites with like neighbours, and to about 0.03 electron. In our tests an imbalance of under 0.2 electron followed the gradient poorly.", "At Ca, a coarser mesh of k-points may change the gradient by up to a quarter, or by 0.04 × 10²¹ V/m² where it is small.", "The remaining notes are on the crystal's structure and ground state.", "The ground state's Fermi level lies about 1.2 eV above a gap of about 2.7 eV, with 1 electron between them for every 15 atoms, and about 0.3 eV below a gap of about 0.9 eV, with 1 hole between them for every 15 atoms.", "By the formula's charges, its Sb has a partly filled s shell, so in the real crystal those ions may split into two valences and open a gap. In our tests BaBiO₃, SrBiO₃ and BiO₂ were metals with one Bi site, but had gaps in lower forms with two."]}, "run_times": {"this_property": ["r²SCAN single point with electric field gradients, 2 runs (15 atoms): 10 s (432 k-points) and 16 s (1,024 k-points) on 4 vCPUs (AMD EPYC).", "r²SCAN single point (15 atoms, 432 k-points): 15 s on 4 vCPUs (AMD EPYC).", "Together these used 2.7 vCPU-minutes."]}}